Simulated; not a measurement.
{"formula": "Ca2RuRh3Si4", "space_group": "P-4m2", "property": "Mössbauer parameters", "of": {"nucleus": "99Ru"}, "method": {"name": "r²SCAN", "program": "dft", "known_error": "In our tests its isomer shifts missed 11 measured ones by 0.06 mm/s on average, of a range of 1.9."}, "notes": ["The parameters are for atoms at rest. Velocities are for the γ ray of 89.4 keV. The coupling is eQVzz, for the excited level's tabulated quadrupole moment Q of +231 mb (Stone, IAEA, INDC(NDS)-0833, 2021).", "The isomer shift is against Ru metal, from the density at the nucleus by a straight line that is fitted to the measured shifts of 11 sites. Four of those are complex ions, which we calculated in salts of our own choice. We haven't compared this nucleus's calculated couplings with measured ones."], "structure": {"cell": {"a": 4.103, "c": 9.913}, "sites": [["Ca", "2g", 0, 0.5, 0.2475], ["Ru", "1a", 0, 0, 0], ["Rh", "1b", 0.5, 0.5, 0], ["Rh", "1c", 0.5, 0.5, 0.5], ["Rh", "1d", 0, 0, 0.5], ["Si", "2g", 0, 0.5, 0.6226], ["Si", "2g", 0, 0.5, 0.8823]], "relaxed_in": "r²SCAN", "starting_structure": "a guess, made by putting other elements into another crystal's structure, and relaxing or resizing it with learned potentials"}, "values": {"sites": {"Ru": {"isomer_shift_mm_per_s": -0.32, "quadrupole_coupling_mm_per_s": 0.34, "Vzz_1e21_V_per_m2": 4.36, "asymmetry": 0, "Vzz_axis": "along c"}}}, "ground_state": {"method": "r²SCAN", "program": "dft", "energy_above_hull_meV_per_atom": 2, "magnetic_order": "none"}, "notes_on_the_results": {"notes": ["By Löwdin's projections, Ru's d orbitals hold 7.59 electrons, and dxy + dx²−y² − (dxz + dyz)/2 − dz² is −0.20, with z along the axis of Vzz. These counts move charge from anions to cations, so they compare only between sites with like neighbours, and to about 0.03 electron. A positive imbalance makes Vzz more positive, but uneven p orbitals, which aren't counted, often outweigh it."]}, "run_times": {"this_property": ["r²SCAN single point with electric field gradients (10 atoms, 2,352 k-points): 23 s on 16 vCPUs (AMD EPYC).", "r²SCAN single point with electric field gradients (10 atoms, 1,152 k-points): 43 s on 4 vCPUs (AMD EPYC).", "r²SCAN single point (10 atoms, 576 k-points): 35 s on 4 vCPUs (AMD EPYC).", "Together these used 11 vCPU-minutes."]}}